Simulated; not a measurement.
{"formula": "Ag5(PO4)Se", "space_group": "P4/nmm", "property": "quasiparticle band gap", "method": {"name": "G₀W₀ from r²SCAN with the DFT code's correction for the incomplete basis, without phonons or spin–orbit coupling, but for the values that name the coupling", "program": "The DFT code, with the basis correction from", "known_error": "In our tests on 29 compounds of Ag, G₀W₀ from r²SCAN with the basis correction and the self-energy's diagonal alone missed 16 measured band gaps by 0.2 eV on average (by 7% in the median) and by 0.4 at worst, and was too wide in 4 and too narrow in 12. It lay from 0.27 eV below to 0.70 eV above the 13 measured optical gaps, which excitons can lower, and differed from them by 9% in the median. Spin–orbit coupling was included in those tests."}, "notes": ["For the gap with spin–orbit coupling, each band edge is moved as the coupling moves it in r²SCAN.", "Excitons absorb light below this gap: by some tens of meV in a covalent semiconductor, by up to several tenths of an eV in an oxide, and by 1 to 4 eV where molecular ions or separate groups, such as NO₂⁻ or VO₄³⁻, hold them."], "structure": {"origin_choice": 2, "cell": {"a": 6.872, "c": 7.29}, "sites": [["Ag", "2c", 0.25, 0.25, 0.0308], ["Ag", "8j", 0.032, 0.032, 0.3053], ["P", "2a", 0.75, 0.25, 0], ["O", "8i", 0.25, 0.5656, 0.8775], ["Se", "2c", 0.25, 0.25, 0.5082]], "relaxed_in": "r²SCAN", "starting_structure": "a calculated one from the Materials Project"}, "values": {"band_gap_eV": 1.65, "gap_type": "indirect", "valence_top_at": "M", "conduction_bottom_at": "Γ", "least_direct_gap_eV": 1.98, "least_direct_gap_at": "Γ", "numerical_error_eV": 0.25, "quasiparticle_weight_at_valence_top": 0.76, "quasiparticle_weight_at_conduction_bottom": 0.79, "gap_between_the_same_states_in_r²SCAN_eV": 0.62, "gap_between_the_same_states_with_bare_exchange_eV": 7.3, "band_gap_with_spin_orbit_eV": 1.64, "least_direct_gap_with_spin_orbit_eV": 1.94}, "ground_state": {"method": "r²SCAN", "program": "dft", "energy_above_hull_meV_per_atom": 0, "band_gap_eV": 0.62, "magnetic_order": "none"}, "notes_on_the_results": {"notes": ["On 32 k-points, with the screening and the empty bands cut off at 100 eV, G₀W₀'s gap is an unconverged 1.25 eV between the final edge states. Extrapolating the mesh, from 16 and 32 points, changes that by +0.04 eV. The DFT code's own correction for the incomplete basis, taken from two further runs on that finer mesh, one without it and one with it and with the program's own choice of bands and screening cutoff, changes it by +0.35 eV. The numerical error is about ±0.25 eV, mostly from the basis. The basis's share of that error isn't measured for this crystal, but is taken as 40% of the correction, and at least 0.25 eV.", "G₀W₀ more than doubles r²SCAN's gap, so it depends more than usual on that start. In our tests on 14 such crystals (with an extrapolated basis), a start from HSE06 gave 0.1 to 1.3 eV more, with a median of 0.45.", "The compact d levels of Ag converge very slowly with the basis in GW, so where they form a band edge, the gap rests on the DFT code's correction for that basis, and may be off by a few tenths of an eV.", "Spin–orbit coupling changes r²SCAN's gap by under 0.02 eV.", "As is usual, this G₀W₀ takes only the self-energy's diagonal, and linearises the quasiparticle equation. The weights Z are from the runs without the basis correction.", "The DFT code gives the quasiparticle levels and their correction for the basis, and our own scripts extrapolate them in k-points and interpolate them onto a denser mesh of k-points."]}, "run_times": {"this_property": ["G₀W₀@r²SCAN quasiparticle energies with their ground state, 2 runs (22 atoms, 922 bands, 100 eV screening cutoff): 25 s (16 k-points) and 42 s (32 k-points) on 16 vCPUs (AMD EPYC).", "r²SCAN single point with band energies (22 atoms, 108 k-points, bands at 4 k-points): 27 s on 4 vCPUs (AMD EPYC).", "G₀W₀@r²SCAN quasiparticle energies without the basis correction, with their ground state (22 atoms, 32 k-points, 922 bands, 100 eV screening cutoff): 1.9 min on 4 vCPUs (Intel Xeon).", "G₀W₀@r²SCAN quasiparticle energies with the basis correction, with their ground state (22 atoms, 32 k-points, 611 bands, 100 eV screening cutoff): 1.9 min on 4 vCPUs (Intel Xeon).", "r²SCAN+SOC single point with band energies (22 atoms, 48 k-points, with a search for the band edges over many further k-points): 34 s on 16 vCPUs (AMD EPYC).", "Together these used 44 vCPU-minutes."]}}